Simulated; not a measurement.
{"formula": "VW2Te2Se4", "space_group": "P3m1", "property": "magnetic ground state among collinear orders", "method": {"name": "r²SCAN+rVV10", "program": "dft", "known_error": "On metals of V to Ni other than oxides and halides in our tests, it told rightly whether a magnet has a net moment or is an antiferromagnet in 82 of 96, made strong magnets' net moments 14% too large on average, and gave moments to 13 of 22 that have no magnetic order. Its competing phases and elements may have used any of our builds. Put on one zero, their energies agreed within 0.13 meV per atom in nine of ten, but about one magnetic run in fifty ended in another state."}, "notes": ["The moments are spins alone, and a site's is that within a sphere whose radius is about 0.4 of its atom's shortest bond.", "A label such as Te1 counts that element's sites, in the structure's order.", "The values with spin–orbit coupling rest on a further run, with no atom moved and the spins started along c. All the others leave it out.", "r²SCAN+rVV10 can give a metal moments that are too large, or that the real one lacks, and can choose the wrong order."], "caution": "Some of these results are doubtful; see the notes after them.", "structure": {"cell": {"a": 3.379, "c": 20.789}, "sites": [["V", "1a", 0, 0, 0], ["W", "1a", 0, 0, 0.3579], ["W", "1b", "1/3", "2/3", 0.6708], ["Te", "1b", "1/3", "2/3", 0.0867], ["Te", "1b", "1/3", "2/3", 0.9133], ["Se", "1a", 0, 0, 0.5921], ["Se", "1a", 0, 0, 0.7496], ["Se", "1b", "1/3", "2/3", 0.2791], ["Se", "1b", "1/3", "2/3", 0.4367]], "relaxed_in": "r²SCAN+rVV10", "starting_structure": "a calculated one from the Alexandria database"}, "values": {"magnetic_order": "ferromagnetic", "kind_of_order_is_decided_in_this_method": false, "net_moment_μB_per_formula_unit": 1.0, "magnetisation_T": 0.057, "site_moments_μB": {"V": 1.03, "Te1": -0.07, "Te2": -0.07}, "spin_polarisation_at_fermi_level_percent": -100, "whole_band_gap_of_the_insulating_spin_eV": 0.83, "with_spin_orbit": {"sizes_of_spin_moments_μB": {"V": 1.04}, "net_spin_moment_μB_per_formula_unit": 1.0}, "without_it_on_the_same_k_points": {"sizes_of_spin_moments_μB": {"V": 1.04}, "net_spin_moment_μB_per_formula_unit": 1.0}, "list_of_orders": [{"order": "spins opposed in none of the V–V pairs at 3.38 Å and all at 20.79 Å", "energy_meV_per_magnetic_atom": 0.0}, {"order": "spins opposed in none of the V–V pairs at 3.38 Å and half at 20.79 Å", "energy_meV_per_magnetic_atom": 0.0}, {"order": "parallel spins", "energy_meV_per_magnetic_atom": 0}, {"order": "spins opposed in 1/3 of the V–V pairs at 3.38 Å and none at 20.79 Å", "energy_meV_per_magnetic_atom": 16.8}]}, "ground_state": {"method": "r²SCAN+rVV10", "program": "dft", "energy_above_hull_meV_per_atom": 97}, "notes_on_the_results": {"notes": ["By their coarse meshes of k-points, the list's energies can be several meV off.", "The polarisation is averaged over about 0.1 eV, and is negative since it favours the minority spin.", "The magnetic order is undecided, since the lowest states are too close to rank with confidence. One of them has opposed spins and no net moment, and the values are for another.", "This is the lowest state found from 11 collinear starts. The list's distances and energies, per V, are from rougher runs with fewer k-points, on the structure relaxed from parallel spins. With the two compared states relaxed and with the full k-points, the best other state lies within 0.1 meV per V of it. The list leaves out further states, from +66 up.", "The V ions lie on a symmetry axis and, by a rough count from the net moment, may have their d level partly filled, and no run started from a Jahn–Teller distortion that alternates from ion to ion. So r²SCAN+rVV10 could have missed a gap that needs such a distortion, or an order of the orbitals or charges.", "It is a half-metal, with its gap in the majority spin.", "The ground state's bands, in r²SCAN+rVV10, touch or overlap only slightly, and that functional can close a real gap."]}}